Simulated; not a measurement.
{"formula": "MgCoGe", "space_group": "P4/nmm", "property": "electric field gradients and quadrupole couplings", "method": {"name": "r²SCAN", "program": "dft", "known_error": "In our tests on 74 crystals, none a known magnet or with a U, 83 quadrupole couplings lay typically 10% from the measured ones, but small ones can be far off, and in four salts with nearly degenerate d orbitals Fe's Mössbauer splittings were mostly 1.6 to 3 times too large."}, "notes": ["The gradients are for atoms at rest. Vzz is the tensor's principal value of largest size. A coupling is the size of eQVzz/h, for the isotope's tabulated quadrupole moment Q (Stone, IAEA, INDC(NDS)-0833, 2021).", "The gradients are those of the magnetic state, whose order, uneven filling of the orbitals or slight distortion can give a site a gradient or an asymmetry that the structure's symmetry forbids. Where it makes a site's atoms differ, the largest is given. An NQR line leaves out the hyperfine field of that order, which would split it."], "caution": "Some of these results are doubtful; see the notes after them.", "values": {"sites": {"Mg": {"Vzz_1e21_V_per_m2": -1.01, "asymmetry": 0.0, "isotope": "25Mg", "quadrupole_coupling_size_MHz": 4.85, "highest_NQR_line_MHz": 1.46}, "Co": {"Vzz_1e21_V_per_m2": -2.32, "asymmetry": 0.0, "Vzz_axis": "along c", "isotope": "59Co", "quadrupole_coupling_size_MHz": 23.6, "highest_NQR_line_MHz": 5.05}, "Ge": {"Vzz_1e21_V_per_m2": -1.81, "asymmetry": 0.0, "isotope": "73Ge", "quadrupole_coupling_size_MHz": 8.57, "highest_NQR_line_MHz": 1.43}}}, "structure": {"origin_choice": 2, "cell": {"a": 3.857, "c": 6.113}, "sites": [["Mg", "2c", 0.25, 0.25, 0.3185], ["Co", "2a", 0.75, 0.25, 0], ["Ge", "2c", 0.25, 0.25, 0.7758]], "relaxed_in": "r²SCAN", "starting_structure": "a calculated one from the Materials Project"}, "ground_state": {"method": "r²SCAN", "program": "dft", "energy_above_hull_meV_per_atom": 0, "magnetic_order": "antiferromagnetic", "kind_of_order_is_decided_in_this_method": false}, "notes_on_the_results": {"notes": ["By Löwdin's projections, Co's d orbitals hold 8.07 electrons, and dxy + dx²−y² − (dxz + dyz)/2 − dz² is −0.18, with z along the axis of Vzz. These counts move charge from anions to cations, so they compare only between sites with like neighbours, and to about 0.03 electron. A positive imbalance makes Vzz more positive, but uneven p orbitals, which aren't counted, often outweigh it.", "At Mg and Ge, a coarser mesh of k-points may change the gradient by up to a quarter, or by 0.04 × 10²¹ V/m² where it is small.", "The remaining notes are on the crystal's structure and ground state.", "An estimate puts this formula's other structure higher. It rests on a stored DFT result in the DFT code's r²SCAN+rVV10, shifted by a fit to the scale of the DFT code's r²SCAN. Only the shift depends on a structure that a learned potential relaxed.", "The magnetic order is undecided, since the lowest states are too close to rank with confidence. DFT often gives a metal weak moments that the real one lacks, so this one's may not be real."]}, "run_times": {"this_property": ["r²SCAN single point with electric field gradients, 2 runs (6 atoms, spin-polarised): 40 s (2,016 k-points) and 89 s (4,356 k-points) on 16 vCPUs.", "r²SCAN single point (6 atoms, 968 k-points, spin-polarised): 53 s on 4 vCPUs (AMD EPYC).", "Together these used 38 vCPU-minutes."]}}